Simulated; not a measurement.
{"formula": "Li2MnGeSe4", "space_group": "Pmn2_1", "property": "orbital make-up of the electronic states", "method": {"name": "r²SCAN, with Löwdin's projections of the states", "program": "our DFT code", "known_error": "In our tests on 61 crystals, our DFT code and VASP agreed within 0.05 eV on a centre and 1 point on a share nine times in ten, but another choice of orbitals often changes a share by 10 to 60% of itself, and typically moves a centre by 0.1 eV, or by 0.3 for an early metal's d and 0.7 for a metal's p."}, "notes": ["Our DFT code projects the states on free atoms' orbitals, made orthogonal by Löwdin's method, and our own script averages over energy, so counts and shares are approximate.", "A shell's centre is the mean energy of the middle 80% of its filled states, over all its element's atoms, and its marks are the means around their 10% and 90% points. Its count includes its share of the bonds, so a formally empty shell has one too.", "Energies are from the valence-band top, and states are counted down to −12 eV, or −17 for Ge 4s, Ge 4p and Se 4p. A shell may have gaps between its marks, so its centre is a mean and needn't be a level. Weight in a distant band can pull a mark far out, and the centre too.", "The shares of the highest filled and the lowest empty state are means over any states that are degenerate with them. Those within 0.3 eV can differ, since a flatter band nearby can outweigh that state.", "The rest of the states lies in shells that aren't named, such as most elements' outer s, or in no orbital, as between the atoms. Most metals' empty p shells aren't projected on, so their neighbours' counts and shares take in part of that weight.", "These states are calculated without spin–orbit coupling, which would split Se 4p.", "The remaining notes are on the crystal's structure and ground state.", "The crystal lies 5 meV per atom above another structure of this formula, one built by analogy with a form of Li₂ZnGeSe₄, in space group Pc.", "r²SCAN can choose the wrong magnetic order, or give one to a crystal that really has none."], "caution": "The crystal's structure or ground state is in some doubt; see the notes after the results.", "values": {"filled_shells": {"Mn 3d": {"electrons_per_atom": 5.3, "centre_eV": -2.44, "lower_mark_eV": -3.5, "upper_mark_eV": -0.6}, "Ge 4s": {"electrons_per_atom": 1.3, "centre_eV": -9.31, "lower_mark_eV": -13.5, "upper_mark_eV": -7.3}, "Ge 4p": {"electrons_per_atom": 2.2, "centre_eV": null, "lower_mark_eV": null, "upper_mark_eV": -2.3}, "Se 4p": {"electrons_per_atom": 4.8, "centre_eV": -1.96, "lower_mark_eV": -4.2, "upper_mark_eV": -0.4}}, "shares_within_0.3_eV_of_the_valence_band_top_percent": {"Se 4p": 80, "Mn 3d": 17, "Ge 4p": 1, "the rest": 3}, "shares_within_0.3_eV_of_the_conduction_band_bottom_percent": {"Se 4p": 39, "Mn 3d": 24, "Ge 4s": 22, "Ge 4p": 2, "the rest": 12}, "shares_of_the_highest_filled_state_percent": {"Se 4p": 80, "Mn 3d": 17, "the rest": 3}, "shares_of_the_lowest_empty_state_percent": {"Se 4p": 42, "Ge 4s": 25, "Mn 3d": 17, "Ge 4p": 2, "the rest": 14}}, "structure": {"cell": {"a": 8.031, "b": 7.179, "c": 6.662}, "sites": [["Li", "4b", 0.2458, 0.1721, 0], ["Mn", "2a", 0, 0.3498, 0.4944], ["Ge", "2a", 0, 0.6676, 0.9992], ["Se", "2a", 0, 0.3596, 0.877], ["Se", "2a", 0, 0.6761, 0.3543], ["Se", "4b", 0.2387, 0.8302, 0.8831]], "relaxed_in": "r²SCAN", "starting_structure": "a calculated one from the Alexandria database"}, "ground_state": {"method": "r²SCAN", "program": "our DFT code", "energy_above_hull_meV_per_atom": 5, "magnetic_order": "antiferromagnetic"}, "notes_on_the_results": {"notes": ["Part of Ge 4p lies far down, among the s bands, which pull its lower mark down to −12.3 eV, and can pull its centre too, which comes out at −5.35 eV, so neither is given as a value.", "The remaining notes are on the crystal's structure and ground state.", "Without a U, the gap in r²SCAN of a compound with moments on an open d shell can be several times too narrow."]}, "run_times": {"this_property": ["Our DFT code, r²SCAN single point with density of states (32 atoms, 36 k-points, 288-point k-mesh for the density of states, spin-polarised): 6.0 min on 16 vCPUs (AMD EPYC)."]}}